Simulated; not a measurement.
{"formula": "CaBiCrO5", "space_group": "P2_1/c", "property": "magnetic ground state among collinear orders", "method": {"name": "r²SCAN+U (U = 1 eV on Cr)", "program": "dft", "known_error": "On oxides and halides with a U in our tests, it told rightly whether a magnet has a net moment or is an antiferromagnet in 158 of 184, missed measured ordered moments by 0.3 μB on average, and gave an order to 10 of 11 that really have none. Its competing phases and elements may have used any of our builds. Put on one zero, their energies agreed within 0.13 meV per atom in nine of ten, but about one magnetic run in fifty ended in another state."}, "notes": ["The moments are spins alone, and a site's is that within a sphere whose radius is about 0.4 of its atom's shortest bond.", "The values with spin–orbit coupling rest on a further run, with no atom moved and the spins started along c. All the others leave it out."], "caution": "Some of these results are doubtful; see the notes after them.", "values": {"magnetic_order": "ferromagnetic", "kind_of_order_is_decided_in_this_method": false, "net_moment_μB_per_formula_unit": 1.0, "magnetisation_T": 0.092, "site_moments_μB": {"Cr": 0.79}, "with_spin_orbit": {"sizes_of_spin_moments_μB": {"Cr": 0.78}, "net_spin_moment_μB_per_formula_unit": 1.0}, "without_it_on_the_same_k_points": {"sizes_of_spin_moments_μB": {"Cr": 0.79}, "net_spin_moment_μB_per_formula_unit": 1.0}, "list_of_orders": [{"order": "parallel spins", "energy_meV_per_magnetic_atom": 0}, {"order": "spins opposed in none of the Cr–Cr pairs at 4.01 Å, none at 4.72 Å and all at 4.99 Å", "energy_meV_per_magnetic_atom": 0.5}, {"order": "spins opposed in all of the Cr–Cr pairs at 4.01 Å, all at 4.72 Å and all at 4.99 Å", "energy_meV_per_magnetic_atom": 2.4}, {"order": "spins opposed in all of the Cr–Cr pairs at 4.01 Å, all at 4.72 Å and none at 4.99 Å", "energy_meV_per_magnetic_atom": 2.7}]}, "structure": {"cell": {"a": 5.691, "b": 11.777, "c": 8.041, "beta": 109.51}, "sites": [["Ca", "4e", 0.0473, 0.092, 0.1887], ["Bi", "4e", 0.4606, 0.093, 0.8289], ["Cr", "4e", 0.3286, 0.6448, 0.0226], ["O", "4e", 0.1931, 0.7254, 0.5064], ["O", "4e", 0.2547, 0.5588, 0.1722], ["O", "4e", 0.2492, 0.5757, 0.8262], ["O", "4e", 0.273, 0.0229, 0.0134], ["O", "4e", 0.3676, 0.178, 0.4074]], "relaxed_in": "r²SCAN+U (U = 1 eV on Cr)", "starting_structure": "a calculated one from the Alexandria database"}, "ground_state": {"method": "r²SCAN+U", "program": "dft", "energy_above_hull_meV_per_atom": 52}, "notes_on_the_results": {"notes": ["By their coarse meshes of k-points, the list's energies can be several meV off.", "The magnetic order is undecided, since the lowest states are too close to rank with confidence. One of them has opposed spins and no net moment, and the values are for another.", "This is the lowest state found from 14 collinear starts. The list's distances and energies, per Cr, are from rougher runs with fewer k-points, on the structure relaxed from parallel spins. With the full k-points, and relaxed only where that promised a gain, the best other state lies 0.5 meV per Cr higher. The gap depends on the order: in r²SCAN+U and on the same k-points, another state, with opposed spins and no net moment, has a gap that is 0.07 eV wider. In the rougher runs, an opposed order at +2.7 meV per Cr has a gap in r²SCAN+U that is 0.12 eV wider than parallel spins'. The list leaves out further states, from +4.9 up.", "The electrons with a U may settle in several states, and this is the lowest that a search found in this cell.", "The ground state's band edges weren't searched for again with spin–orbit coupling, so its gap with that may be too wide.", "In our tests on oxides of tetravalent or pentavalent Cr, so narrow a gap in r²SCAN with a U was typically a quarter of HSE06's. So it may be several times too narrow, though the only one that we could set against measurement was too wide."]}}